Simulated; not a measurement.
{"formula": "Sr3GeS4", "space_group": "Pmm2", "property": "orbital make-up of the electronic states", "method": {"name": "r²SCAN+rVV10, with Löwdin's projections of the states", "program": "our DFT code", "known_error": "In our tests on 61 crystals, our DFT code and VASP agreed within 0.05 eV on a centre and 1 point on a share nine times in ten, but another choice of orbitals often changes a share by 10 to 60% of itself, and typically moves a centre by 0.1 eV, or by 0.3 for an early metal's d and 0.7 for a metal's p."}, "notes": ["Our DFT code projects the states on free atoms' orbitals, made orthogonal by Löwdin's method, and our own script averages over energy, so counts and shares are approximate.", "A shell's centre is the mean energy of the middle 80% of its filled states, over all its element's atoms, and its marks are the means around their 10% and 90% points. Its count includes its share of the bonds, so a formally empty shell has one too.", "Energies are from the valence-band top, and states are counted down to −17 eV. A shell may have gaps between its marks, so its centre is a mean and needn't be a level. Weight in a distant band can pull a mark far out, and the centre too.", "The shares of the highest filled and the lowest empty state are means over any states that are degenerate with them. Those within 0.3 eV can differ, since a flatter band nearby can outweigh that state.", "The rest of the states lies in shells that aren't named, such as most elements' outer s, or in no orbital, as between the atoms. Most metals' empty p shells aren't projected on, so their neighbours' counts and shares take in part of that weight.", "The empty d shell of Sr is projected on for the shares, and not for the counts.", "The d shell of Sr is wide enough to take in part of the neighbours' states, so its weight in the filled states can be too high.", "The remaining notes are on the crystal's structure and ground state.", "The gap in r²SCAN+rVV10 is typically 20 to 30% too narrow, by our tests."], "caution": "The crystal's structure or ground state is in some doubt; see the notes after the results.", "values": {"filled_shells": {"Ge 4s": {"electrons_per_atom": 1.9, "centre_eV": -6.3, "lower_mark_eV": -10.2, "upper_mark_eV": -0.5}, "Ge 4p": {"electrons_per_atom": 1.9, "centre_eV": null, "lower_mark_eV": null, "upper_mark_eV": -1.1}, "S 3p": {"electrons_per_atom": 5.2, "centre_eV": -1.83, "lower_mark_eV": -3.4, "upper_mark_eV": -0.9}}, "shares_within_0.3_eV_of_the_valence_band_top_percent": {"S 3p": 56, "Ge 4s": 24, "Ge 4p": 9, "Sr 4d": 8, "the rest": 3}, "shares_within_0.3_eV_of_the_conduction_band_bottom_percent": {"Ge 4p": 75, "S 3p": 10, "Sr 4d": 2, "Ge 4s": 1, "the rest": 13}, "shares_of_the_highest_filled_state_percent": {"S 3p": 58, "Ge 4s": 30, "Sr 4d": 9, "the rest": 2}, "shares_of_the_lowest_empty_state_percent": {"Ge 4p": 78, "S 3p": 8, "Sr 4d": 1, "the rest": 13}}, "structure": {"cell": {"a": 4.132, "b": 11.753, "c": 4.268}, "sites": [["Sr", "1a", 0, 0, 0], ["Sr", "2h", 0.5, 0.257, 0.5016], ["Ge", "1b", 0, 0.5, 0.989], ["S", "1c", 0.5, 0, 0.5005], ["S", "1d", 0.5, 0.5, 0.6446], ["S", "2g", 0, 0.2578, 1.0004]], "relaxed_in": "r²SCAN+rVV10", "starting_structure": "a calculated one from the Open Quantum Materials Database"}, "ground_state": {"method": "r²SCAN+rVV10", "program": "our DFT code", "energy_above_hull_meV_per_atom": 87, "magnetic_order": "none"}, "notes_on_the_results": {"notes": ["Part of Ge 4p lies far down, among the s bands, which pull its lower mark down to −11.3 eV, and can pull its centre too, which comes out at −3.56 eV, so neither is given as a value.", "The remaining notes are on the crystal's structure and ground state.", "Another structure of this formula, one from Alexandria in space group Pmn2_1, lies 31 meV per atom below the crystal."]}, "run_times": {"this_property": ["Our DFT code, r²SCAN+rVV10 single point with density of states, 2 runs (8 atoms, 108 k-points, 910-point k-mesh for the density of states): 24 to 25 s each on 16 vCPUs (AMD EPYC).", "Of these, the runs added for the analysis of the shells (methods run: r²SCAN+rVV10) used 6.7 vCPU-minutes.", "Of these, the runs added for the analysis of the band edges (methods run: r²SCAN+rVV10) used 6.4 vCPU-minutes.", "A calculation may also rest on runs that weren't added for it."]}}